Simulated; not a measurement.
{"formula": "BeMnSe2", "space_group": "I-42d", "property": "relaxed structure and formation energy", "method": {"name": "r²SCAN", "program": "dft", "known_error": "On compounds other than oxides and halides in our tests, it missed measured formation enthalpies by 0.06 eV per atom and volumes by 1.6% on average. Its competing phases and elements may have used any of our builds. Put on one zero, their energies agreed within 0.13 meV per atom in nine of ten, but about one magnetic run in fifty ended in another state."}, "notes": ["A learned potential took the relaxation's first steps, and DFT finished it. No distortion of lower symmetry was looked for, except any that an order of spins or orbitals brings, so the crystal may be unstable against one.", "The hull is built from a list of measured and predicted phases of these elements, in the same method. Most of those were relaxed by a learned potential and then loosely by DFT, which in a few left the potential's cell as it was.", "In our tests the cohesive energies of 22 transition metals missed by 0.4 eV per atom on average, and a compound carries its elements' errors in proportion.", "The formation energy is relative to hcp Be, antiferromagnetic δ-Mn (lower in r²SCAN than its usual form) and trigonal Se.", "r²SCAN can choose the wrong magnetic order, or give one to a crystal that really has none."], "caution": "Some of these results are doubtful; see the notes after them.", "values": {"formation_energy_eV_per_atom": -0.909, "energy_above_hull_meV_per_atom": 30, "cohesive_energy_eV_per_atom": 3.93, "band_gap_eV": 2.76, "gap_is_direct": false, "least_direct_gap_eV": 2.85, "density_g_per_cm3": 4.45, "volume_Å3_per_atom": 20.71, "magnetic_order": "antiferromagnetic", "kind_of_order_is_decided_in_this_method": true, "net_moment_μB_per_formula_unit": 0.0, "dimensions_of_bonding": 3, "is_polar": false, "nearest_neighbours_Å": {"Be–Se": 2.25, "Mn–Se": 2.52}, "neighbours": {"Be": "4 Se at 2.25 Å [BeSe₄ tetrahedron]", "Mn": "4 Se at 2.52 Å [MnSe₄ tetrahedron, angles 106 to 116°]", "Se": "2 Be at 2.25 Å (118° apart) and 2 Mn at 2.52 Å"}, "shortest_distances_of_other_pairs_Å": {"Be–Be": 3.85, "Be–Mn": 3.85, "Mn–Mn": 3.85}, "lowest_mixture_of_other_formulas": [{"formula": "BeSe", "space_group": "F-43m", "share_of_atoms": 0.5, "formation_energy_eV_per_atom": -0.939, "structure_is_from": "the Materials Project"}, {"formula": "MnSe", "space_group": "F-43m", "share_of_atoms": 0.5, "formation_energy_eV_per_atom": -0.94, "structure_is_from": "the Materials Project"}], "energy_above_that_mixture_meV_per_atom": 30}, "structure": {"cell": {"a": 5.583, "c": 10.631}, "sites": [["Be", "4a", 0, 0, 0], ["Mn", "4b", 0, 0, 0.5], ["Se", "8d", 0.2082, 0.25, 0.125]], "relaxed_in": "r²SCAN", "before_relaxation": {"source": "a calculated one from the Alexandria database", "space_group": "I-42d", "cell": {"a": 5.614, "c": 10.716}, "sites": [["Be", "4a", 0, 0, 0], ["Mn", "4b", 0, 0, 0.5], ["Se", "8d", 0.2066, 0.25, 0.125]]}}, "notes_on_the_results": {"notes": ["Through its 4 Se, Be shares corners with 4 Be (Be–Se–Be 118°) and 8 Mn. Through its 4 Se, Mn shares corners with 8 Be and 4 Mn (Mn–Se–Mn 100°).", "The MnSe in the mixture lies 40 meV per atom below its usual form, which is in space group Fm-3m (COD 1541251).", "Another structure of this formula, one built by analogy with a form of ZnMnSe₂, in space group R3m, lies 43 meV per atom above the crystal.", "The band gap is indirect, from Γ to a point near k = (0.12, 0.06, 1). The least direct gap lies at a point near k = (0, 0, 0.13). Here k is in the reciprocal axes of the conventional cell.", "Without a U, the gap in r²SCAN of a compound with moments on an open d shell can be several times too narrow."]}, "run_times": {"relaxation_and_ground_state": ["The learned potential PET-OMat, first guess at the structure, which DFT may not use (8 atoms): 7 s on 4 vCPUs (AMD EPYC).", "r²SCAN single point, 10 runs (spin-polarised): from 12 s (8 atoms, 75 k-points, light settings) to 40 s (8 atoms, 245 k-points) on 4 vCPUs (Intel Xeon), summing to 4.2 min.", "r²SCAN relaxation, 2 runs (8 atoms, 75 k-points, spin-polarised, 5 steps): 13 to 27 s each on 4 vCPUs (Intel Xeon).", "r²SCAN single point with band energies (8 atoms, 245 k-points, bands at 84 k-points, spin-polarised): 12 s on 16 vCPUs (AMD EPYC).", "r²SCAN single point with band energies, 2 runs (8 atoms, 245 k-points, bands at 22 k-points, spin-polarised): 53 to 59 s each on 4 vCPUs (Intel Xeon).", "Together these used 31 vCPU-minutes."]}}